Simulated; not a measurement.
{"formula": "AgVO(AsO4)", "space_group": "P2_1/c", "property": "magnetic ground state among collinear orders", "method": {"name": "r²SCAN+U (U = 1 eV on V)", "program": "dft", "known_error": "On oxides and halides with a U in our tests, it told rightly whether a magnet has a net moment or is an antiferromagnet in 158 of 184, missed measured ordered moments by 0.3 μB on average, and gave an order to 10 of 11 that really have none. Its competing phases and elements may have used any of our builds. Put on one zero, their energies agreed within 0.13 meV per atom in nine of ten, but about one magnetic run in fifty ended in another state."}, "notes": ["The moments are spins alone, and a site's is that within a sphere whose radius is about 0.4 of its atom's shortest bond.", "A label such as O3 counts that element's sites, in the structure's order.", "A U can give moments to a compound with one d electron that really has none, as it does the metal SrVO₃, and VO₂, whose ions really pair."], "caution": "Some of these results are doubtful; see the notes after them.", "structure": {"cell": {"a": 6.728, "b": 8.833, "c": 7.236, "beta": 115.01}, "sites": [["Ag", "4e", 0.2395, 0.0801, 0.2253], ["V", "4e", 0.2565, 0.7383, 0.9736], ["As", "4e", 0.2494, 0.0622, 0.7465], ["O", "4e", 0.0478, 0.1709, 0.5774], ["O", "4e", 0.153, 0.5481, 0.384], ["O", "4e", 0.2495, 0.6887, 0.7507], ["O", "4e", 0.3673, 0.545, 0.1258], ["O", "4e", 0.4336, 0.1865, 0.9051]], "relaxed_in": "r²SCAN+U (U = 1 eV on V)", "starting_structure": "a guess, made by putting other elements into another crystal's structure, and relaxing or resizing it with learned potentials"}, "values": {"magnetic_order": "antiferromagnetic", "kind_of_order_is_decided_in_this_method": true, "net_moment_μB_per_formula_unit": 0.0, "site_moments_μB": {"V": [0.76, -0.76], "O3": [0.12, -0.12]}, "list_of_orders": [{"order": "the ground state's order (spins opposed in none of the V–V pairs at 3.62 Å, all at 5.25 Å and all at 5.56 Å)", "energy_meV_per_magnetic_atom": -1.5}, {"order": "spins opposed in none of the V–V pairs at 3.62 Å, all at 5.25 Å and none at 5.56 Å", "energy_meV_per_magnetic_atom": -0.9}, {"order": "spins opposed in half of the V–V pairs at 3.62 Å, none at 5.25 Å and all at 5.56 Å", "energy_meV_per_magnetic_atom": -0.7}, {"order": "spins opposed in none of the V–V pairs at 3.62 Å, none at 5.25 Å and all at 5.56 Å", "energy_meV_per_magnetic_atom": -0.7}, {"order": "parallel spins", "energy_meV_per_magnetic_atom": 0}, {"order": "spins opposed in all of the V–V pairs at 3.62 Å, all at 5.25 Å and all at 5.56 Å", "energy_meV_per_magnetic_atom": 0.0}]}, "ground_state": {"method": "r²SCAN+U", "program": "dft", "energy_above_hull_meV_per_atom": 0}, "notes_on_the_results": {"notes": ["By their coarse meshes of k-points, the list's energies can be several meV off.", "Spins are parallel out to 3.62 Å, and opposed in all of the V–V pairs at 5.25 Å and in all at 5.56 Å. The spins form alternating (010) layers, 4.4 Å apart. The pairs that O bridges at over 140° are V–O–V at 3.62 Å (147°), all parallel.", "This is the lowest state found from 15 collinear starts. The list's distances and energies, per V, are from rougher runs with fewer k-points, on the structure relaxed from parallel spins. With the full k-points, and relaxed only where that promised a gain, this state lies 1.5 meV per V below parallel spins. Relaxing this order promised next to no gain, so its structure is the one to which the parallel start relaxed. The list leaves out further states, from −0.1 up.", "The electrons with a U may settle in several states, and this is the lowest that a search found in this cell."]}}